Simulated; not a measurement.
{"material": "amorphous BNbO₄ on Si", "family": "amorphous insulators on silicon, germanium and other cubic channels", "design": {"channel": "Si", "host": "B", "guest": "Nb", "share": 0.5, "nitrogen": 0}, "what": "one cell of amorphous BNbO₄", "formula": "Nb18B18O72", "method": "Quenched from the melt with the learned potential PET-MAD, which also gave the vibrations, and relaxed with its cell in r²SCAN (our DFT code). The gap with vibrations is from one snapshot, so its difference from the gap at rest is noisy. A gap is at Γ. It passes over one filled level for every 20 anions, and up to as many empty ones that are spread over fewer than ten atoms. The number of empty levels that are passed over is 0 in r²SCAN, 0 in HSE06, and in dielectric-dependent PBE0 0 at rest and 1 in the snapshot. So those four gaps may not all end on the same level. With no empty level passed over in each, and the same filled ones, the gaps would be 3.54, 4.64, 5.95 and 5.47 eV. Our DFT code is version 0.2.0, and VASP is version 6.6.1, in our patched build r10. PET-MAD gives forces in two ways, as the gradient of its energy and by a quicker direct prediction, which needn't agree with it. This cell was quenched with the gradient, and the glasses in the method's own check against measurements with the direct forces. The optical permittivity is from r²SCAN in VASP.", "check_against_measurements": {"summary": "This method failed its check, against internal photoemission from one group on 12 channels and photoemission from seven groups on silicon. Between channels, a change in the insulator's conduction edge over the channel's valence edge was 0.68 eV off (root mean square), where 0.5 was allowed and predicting no change gives 0.70. A change of insulator was 0.69 eV off for electrons, against 0.64, and 0.87 for holes, against 0.92. Without silica, both were about twice as far off as predicting no change. Against internal photoemission, the conduction edges of insulators other than silica lay 0.5 eV too low on silicon, on average, and 0.5 eV too high on germanium. Barriers for holes were 0.7 eV too high on average, and Al₂O₃'s and HfO₂'s on silicon 0.9 to 2.3 eV too high. Nine of the alloy channels weren't compared, SiGe among them. The channel's gap, which the barrier for electrons subtracts, is unchecked, as are the density, the permittivity and the bonds.", "properties": {}}, "caveats": ["By our own rule, a cell is partly crystallised if its cations' strongest Bragg peak is over half a perfect crystal's. Glassy ones have 0.15 to 0.4 of it, and some lie between.", "The hybrid's gaps of these glasses can miss those of real films by about 2 eV either way. Silica's is 9.9 eV against a measured 8.9 (Afanas'ev and Stesmans, 2000)."], "quench_ps": 14.1, "partly_crystallised": false, "density_g_cm3": 3.028, "optical_permittivity_zz": 3.254, "gap_ev": {"r2scan": 3.54, "hse06": 4.64, "dielectric_dependent_pbe0": 5.951, "dielectric_dependent_pbe0_with_vibrations": 5.782}, "cations": {"B": {"anions_around": 3.056, "median_bond_angstrom": 1.368}, "Nb": {"anions_around": 5.278, "median_bond_angstrom": 1.921}}, "largest_force_left_ev_angstrom": 0.047, "structure_from_learned_potential": {"lattice_angstrom": [[11.991, 0.0, 0.0], [0.0, 11.991, 0.0], [0.0, 0.0, 11.991]], "sites_fractional": [["B", 0.6666, 0.0713, 0.7031], ["O", 0.7608, 0.455, 0.7102], ["O", 0.5924, 0.4782, 0.1408], ["B", 0.1131, 0.4243, 0.0422], ["O", 0.2016, 0.7389, 0.3356], ["O", 0.7718, 0.5395, 0.2898], ["O", 0.336, 0.0853, 0.7534], ["Nb", 0.4889, 0.9474, 0.3949], ["O", 0.7746, 0.1312, 0.2431], ["O", 0.3063, 0.5938, 0.179], ["O", 0.7463, 0.8723, 0.2593], ["O", 0.6329, 0.084, 0.5943], ["O", 0.9482, 0.819, 0.0386], ["O", 0.6104, 0.0527, 0.4053], ["Nb", 0.8445, 0.8164, 0.3713], ["B", 0.8544, 0.8425, 0.9783], ["Nb", 0.5203, 0.3373, 0.1305], ["O", 0.5138, 0.1885, 0.8898], ["B", 0.0463, 0.7629, 0.0214], ["Nb", 0.0502, 0.5366, 0.5878], ["O", 0.6423, 0.6605, 0.1976], ["B", 0.4051, 0.6193, 0.6203], ["Nb", 0.7198, 0.519, 0.8887], ["O", 0.1309, 0.8674, 0.5658], ["O", 0.1223, 0.7589, 0.1049], ["O", 0.4392, 0.6996, 0.9274], ["O", 0.6932, 0.6988, 0.3797], ["Nb", 0.3048, 0.3629, 0.5892], ["O", 0.8233, 0.2758, 0.6663], ["O", 0.3692, 0.5073, 0.5985], ["O", 0.981, 0.2075, 0.3956], ["O", 0.7586, 0.8649, 0.0339], ["B", 0.0331, 0.0661, 0.6951], ["B", 0.7003, 0.6273, 0.2914], ["O", 0.71, 0.7369, 0.6925], ["Nb", 0.8562, 0.7355, 0.749], ["O", 0.1546, 0.4227, 0.567], ["O", 0.9404, 0.9455, 0.3632], ["O", 0.9458, 0.4756, 0.4745], ["Nb", 0.929, 0.5157, 0.3279], ["B", 0.7917, 0.5335, 0.6272], ["O", 0.4456, 0.89, 0.8747], ["B", 0.2366, 0.1301, 0.7082], ["Nb", 0.6419, 0.8895, 0.1389], ["Nb", 0.1752, 0.6435, 0.2057], ["Nb", 0.5111, 0.3365, 0.8332], ["O", 0.2888, 0.5899, 0.8724], ["B", 0.8524, 0.1694, 0.7004], ["O", 0.1101, 0.5382, 0.065], ["O", 0.0666, 0.7056, 0.9236], ["Nb", 0.1389, 0.5659, 0.8905], ["Nb", 0.6464, 0.7137, 0.54], ["B", 0.6329, 0.5806, 0.1142], ["O", 0.1251, 0.4094, 0.9286], ["Nb", 0.2364, 0.7841, 0.4809], ["O", 0.4006, 0.0933, 0.3649], ["O", 0.079, 0.5407, 0.2862], ["O", 0.5888, 0.0298, 0.7742], ["O", 0.3524, 0.304, 0.4623], ["O", 0.111, 0.6504, 0.5204], ["O", 0.6406, 0.0455, 0.1262], ["O", 0.5163, 0.6432, 0.5695], ["O", 0.9951, 0.7775, 0.6805], ["O", 0.3264, 0.697, 0.564], ["O", 0.2377, 0.2257, 0.6518], ["O", 0.5176, 0.8902, 0.2582], ["O", 0.9228, 0.6906, 0.3323], ["O", 0.4597, 0.3664, 0.9919], ["O", 0.8908, 0.5905, 0.6447], ["O", 0.6399, 0.2982, 0.7386], ["Nb", 0.0516, 0.2627, 0.2462], ["O", 0.4404, 0.1817, 0.141], ["O", 0.2667, 0.1204, 0.167], ["O", 0.9909, 0.132, 0.202], ["O", 0.6705, 0.6081, 0.0121], ["O", 0.6487, 0.2445, 0.1446], ["O", 0.5646, 0.8497, 0.4945], ["O", 0.5741, 0.4847, 0.8376], ["O", 0.7694, 0.3981, 0.9471], ["O", 0.7226, 0.5637, 0.5467], ["O", 0.1065, 0.3404, 0.1158], ["O", 0.8448, 0.6214, 0.8529], ["O", 0.9652, 0.1553, 0.7097], ["O", 0.3994, 0.3405, 0.7347], ["O", 0.4178, 0.6535, 0.7353], ["O", 0.9873, 0.97, 0.6547], ["B", 0.3548, 0.1172, 0.0946], ["B", 0.6879, 0.1413, 0.1716], ["O", 0.3421, 0.8941, 0.4435], ["O", 0.8011, 0.8148, 0.5161], ["O", 0.4272, 0.3471, 0.2568], ["O", 0.7762, 0.0912, 0.7334], ["B", 0.0397, 0.8712, 0.6336], ["O", 0.7907, 0.0952, 0.4698], ["B", 0.4735, 0.8061, 0.9458], ["B", 0.7376, 0.3391, 0.703], ["Nb", 0.4476, 0.0487, 0.8541], ["B", 0.68, 0.0785, 0.4912], ["O", 0.534, 0.8311, 0.0399], ["O", 0.9344, 0.3756, 0.2584], ["O", 0.3658, 0.0637, 0.9962], ["O", 0.1912, 0.2527, 0.3186], ["B", 0.3852, 0.6494, 0.8401], ["O", 0.1436, 0.0661, 0.7235], ["O", 0.0856, 0.5489, 0.7477], ["Nb", 0.8919, 0.0965, 0.3442], ["Nb", 0.3422, 0.2107, 0.289], ["O", 0.8546, 0.8442, 0.8634]]}, "structure_after_r2scan": {"lattice_angstrom": [[11.667, 0.158, 0.209], [0.158, 11.824, 0.016], [0.209, 0.016, 12.007]], "sites_fractional": [["B", 0.6482, 0.0733, 0.7015], ["O", 0.7421, 0.4537, 0.7045], ["O", 0.5981, 0.4892, 0.149], ["B", 0.1289, 0.4179, 0.0365], ["O", 0.2156, 0.7388, 0.3237], ["O", 0.7859, 0.535, 0.28], ["O", 0.3172, 0.094, 0.7751], ["Nb", 0.4892, 0.9497, 0.4014], ["O", 0.7809, 0.1339, 0.2405], ["O", 0.3301, 0.5916, 0.1668], ["O", 0.7549, 0.8782, 0.2636], ["O", 0.6233, 0.0818, 0.5908], ["O", 0.9609, 0.8276, 0.0332], ["O", 0.6085, 0.06, 0.4016], ["Nb", 0.858, 0.8127, 0.3667], ["B", 0.8616, 0.8416, 0.9775], ["Nb", 0.521, 0.3501, 0.1408], ["O", 0.5095, 0.196, 0.9103], ["B", 0.0581, 0.7621, 0.013], ["Nb", 0.0557, 0.5345, 0.5784], ["O", 0.6648, 0.6711, 0.1876], ["B", 0.4083, 0.6204, 0.6209], ["Nb", 0.6907, 0.5196, 0.8767], ["O", 0.1248, 0.8651, 0.5594], ["O", 0.1407, 0.7563, 0.0893], ["O", 0.4426, 0.7079, 0.9223], ["O", 0.6978, 0.6963, 0.3738], ["Nb", 0.3151, 0.3598, 0.6022], ["O", 0.8002, 0.272, 0.649], ["O", 0.3845, 0.5012, 0.6169], ["O", 0.9956, 0.1971, 0.3881], ["O", 0.7634, 0.8645, 0.0375], ["B", 0.0199, 0.0607, 0.6928], ["B", 0.7161, 0.628, 0.2836], ["O", 0.7114, 0.7233, 0.6933], ["Nb", 0.857, 0.7199, 0.7538], ["O", 0.1739, 0.4252, 0.5566], ["O", 0.9571, 0.9393, 0.361], ["O", 0.9591, 0.4662, 0.4662], ["Nb", 0.9469, 0.5046, 0.3181], ["B", 0.7914, 0.5248, 0.6212], ["O", 0.4275, 0.9059, 0.9034], ["B", 0.2241, 0.1311, 0.7138], ["Nb", 0.6446, 0.885, 0.147], ["Nb", 0.1932, 0.6416, 0.1938], ["Nb", 0.4972, 0.3453, 0.8494], ["O", 0.3021, 0.5843, 0.8689], ["B", 0.8343, 0.1678, 0.6911], ["O", 0.1287, 0.5331, 0.0587], ["O", 0.0689, 0.6986, 0.9165], ["Nb", 0.1481, 0.5586, 0.8805], ["Nb", 0.655, 0.7115, 0.5352], ["B", 0.6359, 0.5896, 0.1107], ["O", 0.1281, 0.4024, 0.9216], ["Nb", 0.2351, 0.7766, 0.4729], ["O", 0.3904, 0.0913, 0.371], ["O", 0.1002, 0.5358, 0.2787], ["O", 0.5633, 0.0375, 0.7726], ["O", 0.3806, 0.2967, 0.4774], ["O", 0.1027, 0.6519, 0.5024], ["O", 0.639, 0.0434, 0.1361], ["O", 0.5209, 0.6426, 0.5652], ["O", 0.998, 0.7631, 0.6803], ["O", 0.3209, 0.6798, 0.5537], ["O", 0.2329, 0.2232, 0.6497], ["O", 0.5178, 0.8834, 0.2672], ["O", 0.9351, 0.6857, 0.316], ["O", 0.4513, 0.3846, 0.007], ["O", 0.894, 0.5728, 0.6462], ["O", 0.6123, 0.3032, 0.7312], ["Nb", 0.083, 0.2446, 0.238], ["O", 0.4222, 0.2002, 0.1582], ["O", 0.241, 0.1501, 0.1941], ["O", 0.0047, 0.1194, 0.1975], ["O", 0.6546, 0.6135, 0.0021], ["O", 0.6446, 0.2447, 0.1476], ["O", 0.5752, 0.8537, 0.4986], ["O", 0.5425, 0.5055, 0.8252], ["O", 0.6999, 0.3843, 0.9335], ["O", 0.7344, 0.5569, 0.5333], ["O", 0.1328, 0.3317, 0.1088], ["O", 0.8395, 0.6017, 0.8539], ["O", 0.9502, 0.1544, 0.6982], ["O", 0.374, 0.3391, 0.7644], ["O", 0.4124, 0.6765, 0.7278], ["O", 0.9755, 0.9599, 0.6634], ["B", 0.3302, 0.144, 0.114], ["B", 0.689, 0.1405, 0.1763], ["O", 0.3441, 0.8894, 0.454], ["O", 0.8133, 0.802, 0.5134], ["O", 0.4392, 0.3642, 0.2764], ["O", 0.7581, 0.0928, 0.7348], ["B", 0.0347, 0.8625, 0.6339], ["O", 0.7933, 0.0901, 0.4665], ["B", 0.4688, 0.8126, 0.9576], ["B", 0.7139, 0.3383, 0.6927], ["Nb", 0.4307, 0.063, 0.874], ["B", 0.6786, 0.079, 0.488], ["O", 0.5336, 0.8297, 0.0485], ["O", 0.9596, 0.3644, 0.2485], ["O", 0.3369, 0.0924, 0.0149], ["O", 0.1958, 0.2836, 0.3476], ["B", 0.3909, 0.6572, 0.8353], ["O", 0.1318, 0.0631, 0.721], ["O", 0.0997, 0.546, 0.7363], ["Nb", 0.9021, 0.0911, 0.3376], ["Nb", 0.3471, 0.2311, 0.3191], ["O", 0.8552, 0.8328, 0.8639]]}, "run_times": ["r²SCAN and HSE06 on the channel's crystal in our DFT code (8 atoms): 26 s on 16 vCPUs (Intel Xeon).", "melt and quench of the insulator on the channel with PET-MAD, 10 runs (224 atoms): 628 to 1,388 s each on 16 vCPUs (AMD EPYC, Intel Xeon).", "r²SCAN relaxation of the stack in our DFT code, 10 runs (224 atoms): 188 to 330 s each on 16 vCPUs (Intel Xeon).", "melt, quench and vibrations of the glass with PET-MAD, on its energy's gradient, 6 runs (108 atoms): 3,241 to 3,745 s each on 4 vCPUs (AMD EPYC).", "r²SCAN relaxation of the glass in our DFT code, 6 runs (108 atoms): 176 to 920 s each on 16 vCPUs (AMD EPYC, Intel Xeon).", "levels of the glass in our DFT code, once with HSE06 and twice with dielectric-dependent PBE0, 6 runs (108 atoms): 249 to 489 s each on 16 vCPUs (AMD EPYC, Intel Xeon)."]}